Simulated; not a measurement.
{"material": "amorphous Nb₀.₈Y₀.₂O₂.₃ on monolayer WSe₂", "family": "amorphous insulators on monolayer channels", "design": {"channel": "WSe2", "host": "Nb", "guest": "Y", "share": 0.2, "nitrogen": 0}, "what": "one periodic stack of amorphous Nb₀.₈Y₀.₂O₂.₃ and monolayer WSe₂, with two interfaces", "formula": "Nb29W12Y7H8O87Se24", "method": "A stack is periodic, with one perfect trigonal prismatic sheet of 12 formula units between the two faces of a film of the insulator. The film was melted and quenched alone by the learned potential PET-MAD, with every mass set to 25 u, and four hydrogens on each face, which extra anions balance (two H₂O in an oxide). Restraints kept it within 21 Å, the anions apart, and each hydrogen on an anion near its face. That potential, with D3's dispersion, laid the sheet on the film and set the stack's height. Then r²SCAN+rVV10 relaxed its atoms for up to about eight steps at Γ, and r²SCAN at one other k-point lined up the sheet and the film's middle by the potentials at their atoms. The insulator's edges are medians over 6 cells of the glass alone, which PET-MAD quenched and r²SCAN relaxed. They are from PBE0 with 1/ε∞ of exact exchange, in one snapshot of PET-MAD's zero-point and 300 K vibrations. The sheet is cut from the 2H crystal, as r²SCAN+rVV10 relaxes that. Its edges are the free sheet's in HSE06, each moved as spin–orbit coupling moves r²SCAN's. The code is our DFT code, but for the crystal, the spin–orbit shifts and the glass's ε∞, which are VASP's.", "check_against_measurements": {"summary": "This method failed its check, against 20 barriers for holes by photoemission on MoS₂ and WS₂ of one or more layers. A change of insulator was 1.31 eV off (root mean square), where 0.5 was allowed and predicting no change gives 1.28. The values were 1.0 eV off, and the worst, one each of TiO₂ and ZnO, 2.5 eV. Three changes of channel on silica were 0.95 eV off, against 0.57. Six conduction edges by internal photoemission were from 0.4 eV too low to 1.4 eV too high. These figures are from before hydrogen was tethered to the anions in the melt. The channel's gap, which the barrier for electrons subtracts, is unchecked, as are the density, the permittivity and the bonds.", "properties": {}}, "caveats": ["The barriers rest on the dipoles of the film's faces, which the potential and the assumed amount of hydrogen set, and the standard errors leave that out. The potential feels no long-range field, and nothing keeps a film unpolarised. So a stack's barriers are for the film's middle, between faces whose own can differ by 2 eV. An insulator that is grown on a sheet may meet it quite differently, and its screening of the sheet's gap isn't included.", "A stack has a gap if r²SCAN gives it over 0.3 eV at its one k-point. The others are averaged in, and the mean is unsound if they are the majority.", "By our own rule, a cell is partly crystallised if its cations' strongest Bragg peak is over half a perfect crystal's. Glassy ones have 0.15 to 0.4 of it, and some lie between.", "The hybrid's gaps of these glasses can miss those of real films by about 2 eV either way. Silica's is 9.9 eV against a measured 8.9 (Afanas'ev and Stesmans, 2000).", "The quick quench leaves defects in some films, such as molecules of water, or silicon with under four anions."], "this_stack": {"electron_barrier_ev": 0.006, "hole_barrier_ev": 3.535, "r2scan_gap_at_one_k_point_ev": 0.962}, "mean_of_all_stacks": {"electron_barrier_ev": -0.048, "hole_barrier_ev": 3.588, "percent_with_a_gap": 100.0}, "partly_crystallised": false, "strongest_bragg_peak_of_the_cations": 0.283, "closest_pair_across_without_hydrogen": {"atoms": "Se–O", "angstrom": 3.21}, "hydrogens_on_no_anion": 0, "oxygens_with_two_or_more_hydrogens": 1, "quench_ps": 14.4, "structure_from_learned_potential": {"lattice_angstrom": [[11.424, 0.0, 0.0], [-5.712, 9.894, 0.0], [0.0, 0.0, 26.726]], "sites_fractional": [["W", 0.1616, 0.6725, 0.0538], ["Se", 0.8285, 0.3398, 0.9909], ["Se", 0.8281, 0.3393, 0.1161], ["W", 0.3283, 0.0063, 0.0533], ["Se", 0.9948, 0.6717, 0.9918], ["Se", 0.9946, 0.6734, 0.1157], ["W", 0.1605, 0.1732, 0.053], ["Se", 0.8268, 0.8391, 0.9913], ["Se", 0.8285, 0.8404, 0.1159], ["W", 0.3281, 0.507, 0.0539], ["Se", 0.9941, 0.1728, 0.9908], ["Se", 0.9949, 0.1731, 0.1156], ["W", 0.4945, 0.8404, 0.0543], ["Se", 0.1619, 0.5064, 0.9915], ["Se", 0.161, 0.5057, 0.116], ["W", 0.4951, 0.3396, 0.0534], ["Se", 0.1611, 0.0061, 0.9911], ["Se", 0.1598, 0.0061, 0.1143], ["W", 0.6615, 0.674, 0.0542], ["Se", 0.3282, 0.3405, 0.9915], ["Se", 0.328, 0.3393, 0.1152], ["W", 0.8276, 0.0064, 0.0534], ["Se", 0.495, 0.6748, 0.9926], ["Se", 0.4946, 0.6732, 0.1166], ["W", 0.6622, 0.1735, 0.0533], ["Se", 0.3283, 0.8393, 0.9915], ["Se", 0.3272, 0.8403, 0.1161], ["W", 0.8283, 0.5053, 0.0538], ["Se", 0.495, 0.1732, 0.991], ["Se", 0.4952, 0.1733, 0.1151], ["W", 0.9934, 0.8391, 0.0531], ["Se", 0.6625, 0.5072, 0.992], ["Se", 0.6612, 0.5061, 0.1159], ["W", 0.9942, 0.3394, 0.0534], ["Se", 0.6608, 0.0057, 0.9913], ["Se", 0.6621, 0.0075, 0.116], ["O", 0.826, 0.5533, 0.446], ["O", 0.5728, 0.8559, 0.7263], ["O", 0.4862, 0.7045, 0.8167], ["Y", 0.8674, 0.7233, 0.4953], ["O", 0.9997, 0.7297, 0.7999], ["O", 0.0862, 0.0308, 0.3672], ["O", 0.4443, 0.2678, 0.3975], ["O", 0.6931, 0.2861, 0.411], ["O", 0.4166, 0.9125, 0.5526], ["O", 0.6748, 0.9667, 0.5109], ["O", 0.9368, 0.94, 0.4953], ["O", 0.8976, 0.9724, 0.8681], ["Nb", 0.0375, 0.0506, 0.7219], ["O", 0.6186, 0.5006, 0.3672], ["O", 0.8391, 0.641, 0.6543], ["O", 0.2612, 0.5845, 0.3547], ["Nb", 0.0179, 0.577, 0.7785], ["O", 0.106, 0.9147, 0.2798], ["O", 0.317, 0.0246, 0.2056], ["O", 0.8309, 0.9086, 0.3893], ["O", 0.4391, 0.3943, 0.6635], ["Nb", 0.6433, 0.8076, 0.3918], ["Nb", 0.6637, 0.4248, 0.4239], ["Nb", 0.0433, 0.3019, 0.4729], ["O", 0.549, 0.4244, 0.4793], ["O", 0.1814, 0.188, 0.6173], ["Y", 0.5917, 0.4963, 0.6024], ["Nb", 0.1786, 0.8326, 0.441], ["O", 0.4721, 0.5034, 0.2885], ["O", 0.3942, 0.1836, 0.2951], ["Nb", 0.5363, 0.5708, 0.8276], ["O", 0.9375, 0.4369, 0.8179], ["O", 0.2868, 0.3403, 0.3424], ["O", 0.8077, 0.5247, 0.7453], ["Nb", 0.6848, 0.6239, 0.294], ["O", 0.8648, 0.5745, 0.5566], ["O", 0.1363, 0.2683, 0.8479], ["Nb", 0.4514, 0.3406, 0.3351], ["Nb", 0.3852, 0.7563, 0.7727], ["O", 0.052, 0.0109, 0.7938], ["Nb", 0.3679, 0.3832, 0.7252], ["O", 0.6841, 0.7052, 0.4488], ["O", 0.9963, 0.8172, 0.8907], ["O", 0.3191, 0.1228, 0.5493], ["O", 0.1766, 0.4123, 0.2573], ["Nb", 0.2065, 0.0378, 0.6116], ["O", 0.7279, 0.1392, 0.6952], ["O", 0.8288, 0.1762, 0.8465], ["Nb", 0.1732, 0.5763, 0.6553], ["O", 0.3927, 0.4404, 0.566], ["O", 0.6122, 0.4346, 0.8385], ["O", 0.655, 0.6416, 0.5412], ["O", 0.114, 0.2817, 0.5359], ["O", 0.6495, 0.1027, 0.5913], ["O", 0.6374, 0.4215, 0.2866], ["Nb", 0.7858, 0.0839, 0.6428], ["O", 0.8807, 0.2957, 0.4991], ["Nb", 0.6349, 0.3765, 0.7781], ["O", 0.3678, 0.0523, 0.6306], ["Nb", 0.523, 0.5928, 0.4871], ["Nb", 0.4989, 0.1303, 0.5689], ["O", 0.8597, 0.716, 0.3261], ["O", 0.9715, 0.5046, 0.629], ["Y", 0.2418, 0.6885, 0.5357], ["O", 0.1125, 0.3825, 0.4094], ["O", 0.1429, 0.5065, 0.4859], ["O", 0.2069, 0.6618, 0.7993], ["O", 0.6148, 0.3162, 0.5891], ["O", 0.183, 0.2326, 0.728], ["Y", 0.6998, 0.1245, 0.453], ["O", 0.7422, 0.7149, 0.8286], ["O", 0.6117, 0.9458, 0.4009], ["Nb", 0.7614, 0.6594, 0.7157], ["O", 0.601, 0.5494, 0.7542], ["O", 0.9126, 0.234, 0.6104], ["O", 0.9099, 0.0352, 0.6721], ["Nb", 0.5028, 0.7248, 0.675], ["Nb", 0.9655, 0.1271, 0.8311], ["O", 0.6503, 0.8876, 0.6228], ["Nb", 0.0339, 0.8571, 0.3464], ["O", 0.663, 0.2364, 0.7866], ["O", 0.8704, 0.8279, 0.7395], ["Nb", 0.2651, 0.5575, 0.4269], ["O", 0.2796, 0.7357, 0.4456], ["O", 0.0621, 0.5361, 0.7151], ["O", 0.4562, 0.7044, 0.5223], ["O", 0.9009, 0.1335, 0.4392], ["O", 0.4687, 0.6648, 0.4225], ["Nb", 0.2466, 0.076, 0.2516], ["O", 0.3391, 0.4541, 0.4646], ["O", 0.4613, 0.2889, 0.7486], ["Nb", 0.9852, 0.0179, 0.4341], ["Nb", 0.9256, 0.8322, 0.8277], ["O", 0.7225, 0.6734, 0.2327], ["O", 0.1403, 0.1849, 0.4539], ["O", 0.4537, 0.9274, 0.7925], ["Nb", 0.2976, 0.4904, 0.304], ["O", 0.1714, 0.7245, 0.6133], ["O", 0.1569, 0.804, 0.3662], ["O", 0.6343, 0.6633, 0.6651], ["O", 0.0025, 0.8314, 0.4257], ["O", 0.3963, 0.6944, 0.6187], ["O", 0.5085, 0.5491, 0.8971], ["O", 0.2853, 0.0098, 0.4505], ["O", 0.3738, 0.4303, 0.8022], ["O", 0.1279, 0.9883, 0.6839], ["O", 0.5522, 0.1612, 0.503], ["O", 0.4107, 0.6968, 0.2695], ["O", 0.1677, 0.5051, 0.5833], ["Nb", 0.9789, 0.671, 0.6085], ["O", 0.0986, 0.7566, 0.5039], ["Nb", 0.22, 0.3659, 0.5922], ["O", 0.2055, 0.4281, 0.6617], ["Y", 0.3425, 0.2243, 0.4724], ["O", 0.3153, 0.7233, 0.7022], ["Y", 0.8324, 0.347, 0.5721], ["Nb", 0.5573, 0.875, 0.559], ["O", 0.4093, 0.5753, 0.7207], ["O", 0.6226, 0.7476, 0.3243], ["O", 0.1842, 0.185, 0.222], ["O", 0.053, 0.8664, 0.5927], ["Y", 0.6771, 0.0607, 0.7704], ["O", 0.8934, 0.0906, 0.766], ["H", 0.623, 0.3875, 0.2528], ["H", 0.3719, 0.7522, 0.278], ["H", 0.1671, 0.257, 0.2331], ["H", 0.5006, 0.7382, 0.2864], ["H", 0.8537, 0.2716, 0.84], ["H", 0.2244, 0.332, 0.8323], ["H", 0.5419, 0.4994, 0.9158], ["H", 0.0375, 0.7616, 0.8919]]}, "structure_after_r2scan": {"lattice_angstrom": [[11.424, 0.0, 0.0], [-5.712, 9.894, 0.0], [0.0, 0.0, 26.726]], "sites_fractional": [["W", 0.158, 0.6886, 0.0475], ["Se", 0.823, 0.3549, 0.9843], ["Se", 0.8232, 0.3546, 0.1098], ["W", 0.3227, 0.0216, 0.0473], ["Se", 0.9901, 0.6878, 0.986], ["Se", 0.9901, 0.6887, 0.1096], ["W", 0.1563, 0.1885, 0.0469], ["Se", 0.8221, 0.854, 0.9846], ["Se", 0.8233, 0.8558, 0.11], ["W", 0.3234, 0.522, 0.0474], ["Se", 0.9894, 0.1886, 0.9843], ["Se", 0.9898, 0.1885, 0.1093], ["W", 0.4896, 0.8555, 0.0476], ["Se", 0.1574, 0.5222, 0.9846], ["Se", 0.1565, 0.5213, 0.1099], ["W", 0.4893, 0.3546, 0.0472], ["Se", 0.1562, 0.0218, 0.9844], ["Se", 0.1558, 0.0223, 0.1094], ["W", 0.6565, 0.6889, 0.0477], ["Se", 0.3228, 0.3555, 0.9847], ["Se", 0.3228, 0.3546, 0.1097], ["W", 0.823, 0.0214, 0.0469], ["Se", 0.49, 0.6897, 0.9853], ["Se", 0.4896, 0.6887, 0.1102], ["W", 0.6567, 0.1888, 0.047], ["Se", 0.3235, 0.8554, 0.9848], ["Se", 0.3231, 0.8555, 0.1101], ["W", 0.8226, 0.5203, 0.0475], ["Se", 0.4894, 0.1881, 0.9846], ["Se", 0.4897, 0.1883, 0.1097], ["W", 0.9893, 0.8559, 0.0472], ["Se", 0.6571, 0.5221, 0.9854], ["Se", 0.656, 0.521, 0.1099], ["W", 0.9898, 0.3555, 0.047], ["Se", 0.656, 0.0215, 0.9846], ["Se", 0.6571, 0.0224, 0.1096], ["O", 0.8256, 0.5389, 0.4544], ["O", 0.6166, 0.8651, 0.7117], ["O", 0.4837, 0.7025, 0.809], ["Y", 0.8452, 0.7091, 0.5007], ["O", 0.9557, 0.6995, 0.7802], ["O", 0.0897, 0.0243, 0.3792], ["O", 0.4385, 0.258, 0.4036], ["O", 0.6902, 0.2754, 0.4138], ["O", 0.427, 0.9109, 0.5537], ["O", 0.6787, 0.951, 0.5096], ["O", 0.9263, 0.9281, 0.5022], ["O", 0.8832, 0.9575, 0.867], ["Nb", 0.039, 0.0531, 0.7269], ["O", 0.6153, 0.4915, 0.3736], ["O", 0.9437, 0.697, 0.6687], ["O", 0.2459, 0.5717, 0.3592], ["Nb", 0.9945, 0.548, 0.7751], ["O", 0.1036, 0.9159, 0.2887], ["O", 0.3062, 0.0084, 0.2092], ["O", 0.8307, 0.8975, 0.3956], ["O", 0.4407, 0.4703, 0.6508], ["Nb", 0.6416, 0.7981, 0.3955], ["Nb", 0.664, 0.4155, 0.4288], ["Nb", 0.0552, 0.2998, 0.4829], ["O", 0.5559, 0.4159, 0.4849], ["O", 0.2345, 0.214, 0.6302], ["Y", 0.6052, 0.4887, 0.599], ["Nb", 0.1608, 0.8214, 0.4518], ["O", 0.4705, 0.4965, 0.2953], ["O", 0.3846, 0.1822, 0.2975], ["Nb", 0.5501, 0.5826, 0.8189], ["O", 0.9101, 0.4239, 0.82], ["O", 0.2837, 0.3375, 0.3495], ["O", 0.7913, 0.4861, 0.7354], ["Nb", 0.6854, 0.6126, 0.2997], ["O", 0.8377, 0.5789, 0.5699], ["O", 0.1166, 0.269, 0.8501], ["Nb", 0.446, 0.3326, 0.3412], ["Nb", 0.3571, 0.7224, 0.7632], ["O", 0.0569, 0.0186, 0.8008], ["Nb", 0.3443, 0.3996, 0.7172], ["O", 0.6733, 0.69, 0.4513], ["O", 0.0294, 0.8094, 0.8736], ["O", 0.3399, 0.1266, 0.5562], ["O", 0.1788, 0.4022, 0.2614], ["Nb", 0.2278, 0.0463, 0.6262], ["O", 0.7415, 0.1472, 0.6961], ["O", 0.8008, 0.1572, 0.8446], ["Nb", 0.1436, 0.5482, 0.6588], ["O", 0.4101, 0.429, 0.5557], ["O", 0.5811, 0.416, 0.8225], ["O", 0.6491, 0.6452, 0.5444], ["O", 0.1322, 0.2887, 0.5489], ["O", 0.6375, 0.0626, 0.599], ["O", 0.6335, 0.4092, 0.2935], ["Nb", 0.7974, 0.0867, 0.6441], ["O", 0.8887, 0.2876, 0.5034], ["Nb", 0.6106, 0.3595, 0.7628], ["O", 0.3821, 0.0436, 0.6383], ["Nb", 0.5117, 0.5851, 0.4917], ["Nb", 0.4981, 0.1125, 0.5712], ["O", 0.8592, 0.7072, 0.3331], ["O", 0.9803, 0.5072, 0.6194], ["Y", 0.2579, 0.6929, 0.5408], ["O", 0.1089, 0.3744, 0.4178], ["O", 0.1515, 0.4994, 0.4952], ["O", 0.1854, 0.638, 0.7953], ["O", 0.6178, 0.2974, 0.5971], ["O", 0.1778, 0.2331, 0.7338], ["Y", 0.7095, 0.1188, 0.4547], ["O", 0.7452, 0.7112, 0.8344], ["O", 0.6137, 0.9387, 0.4029], ["Nb", 0.813, 0.6707, 0.72], ["O", 0.6356, 0.5881, 0.7505], ["O", 0.9034, 0.2381, 0.6089], ["O", 0.9391, 0.0589, 0.6729], ["Nb", 0.565, 0.7207, 0.6703], ["Nb", 0.9487, 0.1193, 0.8342], ["O", 0.714, 0.896, 0.6157], ["Nb", 0.0322, 0.8522, 0.3536], ["O", 0.6133, 0.2072, 0.7761], ["O", 0.8762, 0.8461, 0.7448], ["Nb", 0.26, 0.554, 0.4304], ["O", 0.262, 0.7237, 0.4517], ["O", 0.0228, 0.474, 0.7161], ["O", 0.454, 0.6992, 0.5213], ["O", 0.908, 0.1303, 0.4433], ["O", 0.4587, 0.655, 0.4229], ["Nb", 0.2406, 0.0691, 0.2531], ["O", 0.3358, 0.442, 0.4656], ["O", 0.4588, 0.3177, 0.7213], ["Nb", 0.9808, 0.0104, 0.4419], ["Nb", 0.9278, 0.8341, 0.8252], ["O", 0.7228, 0.6583, 0.2384], ["O", 0.1362, 0.1757, 0.4668], ["O", 0.4396, 0.9004, 0.7718], ["Nb", 0.2956, 0.484, 0.3085], ["O", 0.1816, 0.7236, 0.6144], ["O", 0.1549, 0.8022, 0.3763], ["O", 0.7006, 0.6632, 0.6597], ["O", 0.9915, 0.8154, 0.4344], ["O", 0.4658, 0.7269, 0.6177], ["O", 0.4986, 0.5378, 0.8857], ["O", 0.2685, 0.9966, 0.4634], ["O", 0.3731, 0.4424, 0.7855], ["O", 0.1421, 0.9934, 0.6924], ["O", 0.5882, 0.1666, 0.5108], ["O", 0.4112, 0.689, 0.2749], ["O", 0.2226, 0.527, 0.5935], ["Nb", 0.0074, 0.6987, 0.6035], ["O", 0.0827, 0.7366, 0.5182], ["Nb", 0.2614, 0.3814, 0.5984], ["O", 0.1992, 0.4125, 0.6715], ["Y", 0.3433, 0.2292, 0.4807], ["O", 0.2584, 0.695, 0.6994], ["Y", 0.8264, 0.3534, 0.57], ["Nb", 0.582, 0.8799, 0.5651], ["O", 0.4174, 0.6105, 0.7175], ["O", 0.6252, 0.7408, 0.3284], ["O", 0.1788, 0.1739, 0.2198], ["O", 0.0795, 0.8923, 0.5956], ["Y", 0.6637, 0.0481, 0.7655], ["O", 0.8892, 0.0845, 0.7683], ["H", 0.6198, 0.373, 0.26], ["H", 0.3758, 0.7496, 0.2783], ["H", 0.1635, 0.2463, 0.2316], ["H", 0.5017, 0.7318, 0.2911], ["H", 0.8238, 0.2527, 0.8434], ["H", 0.2042, 0.3218, 0.8338], ["H", 0.5296, 0.4931, 0.9085], ["H", 0.0156, 0.7488, 0.9016]]}, "definitions": "The barrier for holes is the channel's valence edge less the insulator's, and that for electrons is the insulator's conduction edge less the channel's. By our own rule, the glass's valence edge passes over one filled level for every 20 anions, which in oxides usually puts it 0.2 to 0.7 eV under the highest, and with nitrogen can put it further. Its conduction edge passes over up to as many empty levels that are spread over fewer than ten atoms.", "run_times": ["r²SCAN and HSE06 on the channel in our DFT code, 2 runs (3 to 12 atoms): 24 to 45 s each on 16 vCPUs (AMD EPYC, Intel Xeon).", "melt, quench and vibrations of the glass with PET-MAD, 6 runs (99 atoms): 2,454 to 2,585 s each on 4 vCPUs (AMD EPYC).", "r²SCAN relaxation of the glass in our DFT code, 6 runs (99 atoms): 217 to 1,347 s each on 16 vCPUs (AMD EPYC, Intel Xeon).", "levels of the glass in our DFT code, once with HSE06 and twice with dielectric-dependent PBE0, 6 runs (99 atoms): 314 to 1,065 s each on 16 vCPUs (AMD EPYC, Intel Xeon).", "melt and quench of the film with PET-MAD, 16 runs (131 atoms): 2,088 to 4,476 s each on 4 vCPUs (AMD EPYC).", "relaxation of the sheet on the film with PET-MAD and D3, 16 runs (167 atoms): 264 to 765 s each on 4 vCPUs (AMD EPYC, Intel Xeon).", "r²SCAN+rVV10 relaxation of the stack in our DFT code, 16 runs (167 atoms): 78 to 166 s each on 16 vCPUs (AMD EPYC)."]}